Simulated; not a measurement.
{"material": "amorphous SiO₂/largely crystalline HfO₂ with an oxide layer of 50% Ca and 50% Ga", "family": "dipole layers between amorphous silica and largely crystalline hafnia", "design": {"dopant": "Ca", "codopant": "Ga", "share": 50}, "added_cations_1e14_per_cm2": {"Ca": 3.63, "Ga": 3.63}, "method": "Learned potentials made this structure. NEP89 quenched the two films, and PET-MAD relaxed them, and then, with every mass set to 25 u, melted the middle of the stack at 5000 K, held it at 3200 K for 4.5 ps, cooled it to 1400 K in 9 ps and then to 100 K, and relaxed it. r²SCAN at 500 eV (PAW, Γ point, dipole correction) then relaxed it for up to 12 steps, towards 0.12 eV/Å. Atoms tagged 0 stayed where the potentials put them, and those tagged 2 moved as one body. The undoped stacks' and crystalline oxides' values were calculated beforehand in the DFT code, with the same PAW files. A threshold shift is the vacuum step of a blank, which is the same stack with a layer of HfO₂, less this stack's.", "check_against_measurements": "This method missed its check: for six elements, differences between mean shifts were 0.32 V off, where 0.25 was allowed and predicting no change gives 0.44. That supports a large change's direction, and not its size. The other quantities are unchecked. No measured shift was compared for Ca. No measured shift was compared for Ga.", "limits": "There is no silicon channel, gate metal or fixed charge, and the layer was put at the interface by hand. The potentials have no explicit long-range electrostatics. PET-MAD's energies favour large dipoles more than r²SCAN's do, so it probably exaggerates differences between layers. The slab's free faces can set its gap. The melt's height is fixed by an assumed volume for each oxide, which the added thickness mostly repeats.", "note": "This is one small glass. Its step scatters from glass to glass by 0.6 to 1.2 V, depending on the layer, so only the mean of many is a prediction. A state's shares are as the DFT code divides it among the atoms, and another division would give other shares.", "zero_of_the_shifts": "The blank only adds HfO₂ to HfO₂, which should shift nothing, yet its vacuum step lies 0.26 ± 0.05 V from that of the stack with no layer, for an unknown cause. So the zero of these shifts is unsure by about that much, and those from the blank were mostly more negative than the measured ones.", "threshold_shift_of_all_cells_V": {"mean": -0.454, "standard_error": 0.081, "cells": 127, "mean_from_the_stack_with_no_layer": -0.193}, "r2SCAN": {"vacuum_step_hafnia_less_silica_eV": 0.204, "slab_gap_eV": 4.045, "highest_filled_state_shares": {"O": 0.95, "Si": 0.0, "Hf": 0.05, "Ga": 0.0, "Ca": 0.0}, "lowest_empty_state_shares": {"O": 0.67, "Si": 0.16, "Hf": 0.02, "Ga": 0.07, "Ca": 0.08}, "threshold_shift_V": -1.22, "largest_force_left_eV_per_angstrom": 0.092, "dopants": {"Ca": {"effective_coordination_number": 4.22, "oxygen_bond_angstrom": 2.307, "share_of_its_oxygens_on_Si": 0.63, "share_of_its_oxygens_on_Hf": 0.37}, "Ga": {"effective_coordination_number": 4.37, "oxygen_bond_angstrom": 1.886, "share_of_its_oxygens_on_Si": 0.38, "share_of_its_oxygens_on_Hf": 0.54}}, "Si_O_Si_bridges": 44, "oxygens_on_one_Si": 8, "O_O_bonds": 0}, "structure_from_the_learned_potentials": {"cell_angstrom": [10.5, 10.5, 29.0], "elements": "O Si O O O Si Si Si Si O O Si O O O O Si O O O O O O Si O Si O O O O O Si O O O O Si O O Si O O Si O Si Si O O O Si Si Si Si O Si Si O Si O O O Si Si O O O O O O O O O O Hf O O O Hf Hf Hf O O O Hf O O O O Hf Hf Hf Hf O Hf Hf O O O O O Hf Hf O O O Hf Hf Hf O O O O O O O Hf O O O O O O O Hf O O Hf Hf Hf O O Hf O O O O Hf O O O O O O Hf Ga O O Ga O Ca Ca Ca O O Ga Ca O Ga O O O O", "tags": "100111011111110000011000110101110111101010111000010100011101000001110001222211122121211111112122112221212221222211121112211212122111221122112212111111111111111111", "positions_angstrom": [[4.727, 9.883, 12.604], [4.524, 10.298, 6.087], [1.972, 4.996, 6.633], [3.126, 10.434, 9.972], [2.439, 5.272, 11.358], [4.508, 2.725, 12.319], [3.104, 3.962, 7.203], [9.902, 5.886, 11.978], [5.8, 9.319, 11.554], [1.11, 8.761, 10.22], [8.638, 6.104, 13.013], [1.704, 10.192, 10.743], [3.361, 1.606, 12.46], [7.56, 3.313, 10.709], [4.598, 0.019, 7.725], [3.506, 0.895, 5.424], [0.924, 6.164, 7.098], [7.426, 4.479, 6.48], [9.435, 8.549, 8.797], [10.112, 4.372, 11.632], [7.189, 10.016, 11.851], [1.912, 10.171, 7.028], [0.801, 6.593, 8.667], [9.848, 1.529, 6.431], [0.666, 6.545, 12.839], [7.386, 5.223, 13.502], [3.828, 8.836, 5.863], [8.684, 1.538, 12.195], [4.62, 3.964, 6.536], [1.804, 1.285, 19.791], [4.617, 6.091, 10.384], [0.057, 7.706, 9.616], [3.237, 8.404, 8.381], [5.974, 1.979, 12.25], [6.084, 5.379, 12.56], [3.121, 6.997, 13.485], [3.375, 0.112, 13.059], [7.57, 10.186, 7.68], [7.726, 3.602, 13.376], [2.565, 8.672, 6.907], [0.841, 0.987, 10.637], [9.697, 3.078, 6.838], [7.456, 2.58, 12.145], [6.021, 7.782, 11.92], [5.919, 6.351, 11.284], [2.15, 1.126, 6.307], [9.974, 0.565, 7.744], [9.91, 5.659, 6.714], [6.497, 2.114, 7.067], [3.598, 4.833, 10.278], [7.138, 0.727, 6.496], [8.733, 10.443, 11.69], [8.919, 4.444, 7.186], [8.658, 4.427, 8.804], [4.135, 9.626, 9.01], [7.316, 4.52, 9.674], [5.404, 9.316, 9.965], [2.167, 5.827, 12.901], [6.092, 4.233, 8.682], [2.126, 9.842, 12.34], [2.488, 2.455, 7.202], [8.942, 10.105, 8.562], [6.124, 3.7, 7.139], [1.508, 7.546, 6.424], [8.492, 1.073, 5.652], [7.174, 5.968, 10.32], [8.796, 0.248, 10.04], [9.748, 6.897, 10.731], [3.309, 4.565, 8.668], [6.03, 0.002, 5.551], [0.724, 1.404, 5.574], [4.288, 3.504, 10.907], [3.52, 2.628, 21.758], [5.27, 3.744, 22.04], [0.024, 5.155, 21.558], [5.264, 5.115, 23.509], [1.908, 7.813, 15.92], [7.017, 0.253, 19.426], [6.943, 5.381, 19.373], [7.023, 1.162, 23.149], [7.021, 10.405, 21.567], [3.35, 1.367, 17.818], [1.769, 10.365, 23.521], [5.15, 2.748, 18.174], [7.018, 7.879, 21.75], [5.231, 9.278, 19.909], [3.513, 9.28, 17.899], [4.204, 5.402, 15.712], [1.71, 7.949, 17.998], [3.475, 0.05, 19.464], [10.477, 5.433, 19.39], [1.786, 2.74, 18.345], [3.509, 5.155, 21.558], [8.997, 2.642, 18.076], [8.774, 3.743, 22.043], [8.767, 5.118, 23.51], [1.764, 9.222, 19.838], [5.344, 3.996, 19.902], [8.776, 10.366, 23.519], [5.271, 10.366, 23.523], [5.268, 8.996, 22.05], [3.487, 5.458, 19.456], [3.517, 10.404, 21.566], [8.951, 3.007, 16.136], [0.023, 2.628, 21.76], [3.514, 6.406, 23.143], [1.771, 3.746, 22.046], [0.074, 0.096, 19.431], [0.022, 10.406, 21.562], [0.017, 7.88, 21.753], [5.274, 2.308, 23.569], [1.763, 7.559, 23.573], [8.681, 4.012, 19.639], [8.689, 6.541, 19.707], [5.204, 1.264, 19.578], [3.522, 1.159, 23.149], [6.329, 4.413, 17.536], [5.3, 6.567, 19.629], [1.689, 6.526, 19.567], [1.773, 2.308, 23.576], [5.268, 7.556, 23.571], [0.216, 4.071, 17.87], [4.861, 2.385, 16.066], [7.016, 6.409, 23.139], [8.823, 1.197, 19.607], [7.013, 5.154, 21.554], [5.208, 8.087, 18.181], [8.769, 8.996, 22.046], [0.023, 1.157, 23.15], [3.459, 3.97, 18.101], [5.183, 7.689, 16.071], [8.749, 8.021, 18.324], [7.025, 2.629, 21.756], [8.764, 7.558, 23.57], [7.054, 6.809, 17.739], [1.71, 4.021, 19.951], [1.766, 8.996, 22.046], [3.516, 7.879, 21.759], [10.45, 9.253, 17.902], [3.51, 6.808, 17.949], [1.767, 5.116, 23.52], [8.772, 2.309, 23.576], [8.803, 9.225, 19.936], [0.017, 6.41, 23.143], [3.402, 3.927, 15.037], [2.144, 2.795, 15.92], [7.051, 1.855, 17.91], [3.523, 7.13, 15.359], [0.17, 1.504, 17.892], [0.848, 8.652, 13.836], [0.23, 4.108, 15.542], [10.043, 2.62, 10.364], [7.04, 9.342, 17.997], [3.109, 0.074, 14.658], [5.945, 5.926, 16.334], [6.908, 3.007, 15.515], [7.144, 5.384, 15.061], [3.352, 1.324, 15.959], [10.365, 6.772, 17.797], [4.537, 3.568, 13.656], [9.76, 9.577, 12.49], [1.962, 4.661, 14.013]]}, "structure_after_r2SCAN": {"cell_angstrom": [10.5, 10.5, 29.0], "elements": "O Si O O O Si Si Si Si O O Si O O O O Si O O O O O O Si O Si O O O O O Si O O O O Si O O Si O O Si O Si Si O O O Si Si Si Si O Si Si O Si O O O Si Si O O O O O O O O O O Hf O O O Hf Hf Hf O O O Hf O O O O Hf Hf Hf Hf O Hf Hf O O O O O Hf Hf O O O Hf Hf Hf O O O O O O O Hf O O O O O O O Hf O O Hf Hf Hf O O Hf O O O O Hf O O O O O O Hf Ga O O Ga O Ca Ca Ca O O Ga Ca O Ga O O O O", "tags": "100111011111110000011000110101110111101010111000010100011101000001110001222211122121211111112122112221212221222211121112211212122111221122112212111111111111111111", "positions_angstrom": [[4.7, 9.82, 12.607], [4.524, 10.298, 6.087], [1.972, 4.996, 6.633], [3.11, 10.45, 9.933], [2.342, 5.162, 11.332], [4.441, 2.671, 12.319], [3.104, 3.962, 7.203], [9.769, 5.861, 11.955], [5.778, 9.26, 11.562], [1.101, 8.743, 10.167], [8.506, 6.094, 12.993], [1.687, 10.171, 10.692], [3.326, 1.517, 12.5], [7.5, 3.244, 10.672], [4.598, 0.019, 7.725], [3.506, 0.895, 5.424], [0.924, 6.164, 7.098], [7.426, 4.479, 6.48], [9.435, 8.549, 8.797], [9.937, 4.344, 11.598], [7.16, 9.973, 11.841], [1.912, 10.171, 7.028], [0.801, 6.593, 8.667], [9.848, 1.529, 6.431], [0.549, 6.447, 12.804], [7.278, 5.175, 13.491], [3.828, 8.836, 5.863], [8.642, 1.51, 12.187], [4.62, 3.964, 6.536], [1.373, 1.094, 19.655], [4.547, 6.045, 10.398], [0.035, 7.687, 9.618], [3.237, 8.404, 8.381], [5.931, 1.957, 12.286], [6.0, 5.279, 12.51], [2.951, 6.84, 13.49], [3.313, -0.002, 13.032], [7.57, 10.186, 7.68], [7.701, 3.58, 13.353], [2.565, 8.672, 6.907], [0.821, 0.966, 10.593], [9.697, 3.078, 6.838], [7.414, 2.553, 12.135], [5.984, 7.722, 11.92], [5.86, 6.295, 11.276], [2.15, 1.126, 6.307], [9.974, 0.565, 7.744], [9.91, 5.659, 6.714], [6.497, 2.114, 7.067], [3.544, 4.774, 10.292], [7.138, 0.727, 6.496], [8.698, 10.417, 11.673], [8.919, 4.444, 7.186], [8.658, 4.427, 8.804], [4.135, 9.626, 9.01], [7.313, 4.495, 9.679], [5.383, 9.283, 9.971], [2.016, 5.67, 12.89], [6.092, 4.233, 8.682], [2.101, 9.755, 12.25], [2.488, 2.455, 7.202], [8.942, 10.105, 8.562], [6.124, 3.7, 7.139], [1.508, 7.546, 6.424], [8.492, 1.073, 5.652], [7.137, 5.938, 10.325], [8.762, 0.254, 10.027], [9.688, 6.881, 10.704], [3.309, 4.565, 8.668], [6.03, 0.002, 5.551], [0.724, 1.404, 5.574], [4.222, 3.418, 10.886], [3.075, 2.424, 21.626], [4.825, 3.541, 21.908], [-0.422, 4.951, 21.426], [4.818, 4.912, 23.376], [1.55, 7.65, 15.824], [6.584, 0.057, 19.3], [6.542, 5.188, 19.268], [6.578, 0.958, 23.017], [6.576, 10.202, 21.435], [2.966, 1.195, 17.724], [1.324, 10.162, 23.389], [4.753, 2.57, 18.086], [6.573, 7.675, 21.618], [4.801, 9.093, 19.787], [3.106, 9.107, 17.775], [3.907, 5.209, 15.688], [1.27, 7.754, 17.908], [3.053, -0.138, 19.35], [10.048, 5.22, 19.249], [1.352, 2.547, 18.213], [3.064, 4.952, 21.426], [8.557, 2.434, 17.928], [8.329, 3.54, 21.91], [8.322, 4.915, 23.377], [1.331, 9.026, 19.699], [4.92, 3.805, 19.764], [8.331, 10.162, 23.387], [4.826, 10.163, 23.39], [4.823, 8.793, 21.917], [3.057, 5.268, 19.321], [3.072, 10.2, 21.433], [8.531, 2.7, 15.974], [-0.422, 2.425, 21.628], [3.069, 6.203, 23.011], [1.326, 3.542, 21.914], [-0.36, -0.091, 19.302], [-0.423, 10.203, 21.429], [-0.428, 7.677, 21.621], [4.829, 2.105, 23.437], [1.318, 7.355, 23.441], [8.257, 3.813, 19.5], [8.282, 6.351, 19.606], [4.779, 1.084, 19.483], [3.077, 0.956, 23.017], [5.993, 4.192, 17.414], [4.875, 6.366, 19.491], [1.26, 6.325, 19.445], [1.328, 2.105, 23.444], [4.823, 7.353, 23.439], [-0.223, 3.867, 17.687], [4.417, 2.275, 15.923], [6.57, 6.206, 23.006], [8.391, 1.014, 19.46], [6.568, 4.951, 21.422], [4.789, 7.907, 18.084], [8.324, 8.793, 21.913], [-0.422, 0.954, 23.017], [3.033, 3.782, 17.971], [4.852, 7.524, 15.997], [8.334, 7.828, 18.216], [6.58, 2.426, 21.623], [8.319, 7.355, 23.438], [6.67, 6.608, 17.655], [1.251, 3.823, 19.803], [1.321, 8.793, 21.914], [3.071, 7.676, 21.627], [10.019, 9.069, 17.775], [3.074, 6.624, 17.815], [1.322, 4.913, 23.388], [8.327, 2.106, 23.444], [8.367, 9.046, 19.806], [-0.429, 6.207, 23.011], [3.168, 3.692, 15.015], [1.764, 2.54, 15.773], [6.603, 1.625, 17.765], [3.189, 6.926, 15.393], [-0.256, 1.304, 17.754], [0.81, 8.561, 13.79], [-0.147, 3.71, 15.319], [9.999, 2.584, 10.364], [6.608, 9.142, 17.88], [2.923, -0.151, 14.593], [5.64, 5.766, 16.246], [6.493, 2.868, 15.372], [6.931, 5.305, 15.024], [2.981, 1.101, 15.897], [9.951, 6.584, 17.688], [4.407, 3.559, 13.622], [9.744, 9.547, 12.434], [1.755, 4.461, 13.937]]}, "run_times": ["melt and quench of 2 cells with the learned potential PET-MAD, 64 runs (162 atoms): 1,924 to 5,153 s each on 4 vCPUs (AMD EPYC, Intel Xeon).", "r²SCAN relaxation, 127 runs (162 atoms): 104 to 951 s each on 16 vCPUs (AMD EPYC, Intel Xeon).", "HSE06 single point, 4 runs (162 atoms): 453 to 1,264 s each on 16 vCPUs (AMD EPYC, Intel Xeon)."]}